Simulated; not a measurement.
{"film": "porous organosilicate glass (SiCOH) with two methyl groups to three Si", "guest": "Mg", "charge": "+2", "method": "Plane-wave PAW DFT in our DFT code, at Γ, in fixed periodic cells with one added atom of the guest. Many starts were proposed by a learned potential, and r²SCAN found every structure here, with a cutoff of 330 eV, coarse grids and a held total spin. Energies are single points at those structures, with a free spin and the program's search for lower electronic states, in r²SCAN, r²SCAN+rVV10 and PBEsol at 570 eV, and in HSE06 and DD-PBE0 at 510 eV. (The cutoffs are smooth, and the program's warnings quote their upper ends, 10% higher.) Another method may prefer another site, spin or path than r²SCAN's. DD-PBE0 is PBE0 with 1/ε∞ of exact exchange, here 0.54. A full shell with a wide gap was tested for a magnetic state only in r²SCAN. There is no spin–orbit coupling, and no thermal or zero-point term. A cell's highest filled and lowest empty Kohn–Sham levels are given where they lie at the guest, shifted for its images, which can put them outside the gap.", "cells": "The film is modelled by 5 periodic cells, with no surface, which were chosen from 12 for a low energy and a wide gap. Each was built from chosen groups, with no dangling bond, by Wooten, Winer and Weaire's bond switching on our own rough springs, at a chosen 1.12 g/cm³ and around a pore about 1 nm wide, so its chemistry is assumed, and a deposited film has more defects. The learned potential PET-MAD-S 1.6 then relaxed each, with or without a brief anneal, and kept whichever of 50 or more local disturbances lowered it, and r²SCAN+rVV10 relaxed it to zero stress. This record uses 3 of them.", "check_against_measurements": "This film and charge haven't been checked. In the method's main check, which it missed, singly charged ions' barriers in SiO₂ and As₂Se₃ were about a quarter too low. Six looser comparisons were from 56% too low to 31% too high, and four disputed or doubtful measurements were missed by factors of 2 to 9.", "known_errors": "Cells' barriers scatter by a median 21% of their mean. A missed chain leaves a barrier too high, and a missed site too low. Searched twice as hard from another seed, 11 barriers under 2.8 eV moved by a mean of 7% (37% at worst). Higher ones are usually too high: 11 moved by a mean of 12% (39% at worst), mostly downwards. The RPA, at r²SCAN's structures, differed from 113 full shells' barriers by a mean of 4%, and VASP's r²SCAN from 14 barriers by 1%. In cells four times as large, 9 barriers at charge +1 moved by a mean of 1.4%, and 3 other saddles weren't found again. Real films have rarer and deeper traps, and other defects, than a few small cells do.", "film_alone": {"atoms_in_a_cell": {"Si": 27, "C": 18, "O": 45, "H": 54}, "density_g_per_cm3": 1.29, "r²SCAN_permittivity_at_Γ_as_a_median_of_three_cells": {"static": 2.59, "optical": 1.85}, "gap_at_Γ_eV": {"r²SCAN": 6.39, "r²SCAN+rVV10": 6.26, "PBEsol": 5.65, "HSE06": 7.02, "DD-PBE0": 10.24}}, "definitions": "A cell's barrier is the highest top on the lowest chain of hops found that takes the guest from its lowest site to a site at least 10 Å away, and counts from the lowest site. The search, in r²SCAN, pulled the guest from the low sites in many directions, ran elastic bands between some of them, converged the saddles that mattered, and relaxed to both sides of each. The other methods were run only at the first site and r²SCAN's one or two highest tops, so they can miss their own highest. It's that atom's own barrier, with no field and no other defect. The charge is the whole cell's, and the barrier has no correction for its images. The film's strain energy is that of its atoms as they stand, with the guest taken away, over the untouched film. Its lasting change compares the last site with the first, each emptied and relaxed. Two of the film's atoms count as bonded up to 0.33 Å over their covalent radii's sum, unless both are Si, Ge, B or P and they share two or more N, O or C neighbours. A bond is listed as broken or made only if their distance also changes by over 0.5 Å, and a metal's contacts with metals, Si or Ge aren't listed.", "this_charge's_mean_energy_over_the_stablest_at_mid-gap_eV": {"r²SCAN": 0.0, "HSE06": 0.0}, "mean_barrier_eV": {"r²SCAN+rVV10": 1.92, "PBEsol": 1.89, "HSE06": 1.89, "DD-PBE0": 1.98}, "methods_spread_percent_of_r²SCAN's": 5, "methods_agree_on_the_cells'_order": true, "rates": {"about": "log₁₀ of the rate a second of such a move, from each method's mean barrier, with an assumed prefactor of 10¹³ a second, no field, and the film and the charge unchanged. An error of 0.2 eV is 1.5 powers of ten at 400 °C.", "100 °C": {"r²SCAN": -12.7, "r²SCAN+rVV10": -12.9, "PBEsol": -12.5, "HSE06": -12.5, "DD-PBE0": -13.7, "r²SCAN's_slowest_and_fastest_cells": [-21.7, -7.3]}, "400 °C": {"r²SCAN": -1.2, "r²SCAN+rVV10": -1.4, "PBEsol": -1.2, "HSE06": -1.2, "DD-PBE0": -1.8, "r²SCAN's_slowest_and_fastest_cells": [-6.3, 1.8]}}, "by_cell": {"cell 1": {"search": "11 paths that a learned potential proposed, 211 pulls and 12 bands met 151 sites and 44 converged saddles, in 14,152 force calls, of which the last 4,219 gained little or nothing.", "barrier_eV": {"r²SCAN": 1.64, "r²SCAN+rVV10": 1.7, "PBEsol": 1.62, "HSE06": 1.55, "DD-PBE0": 1.7}, "r²SCAN": {"lowest_site": {"film's_bonds_changed": "none", "neighbours_Å": "O 2.03, O 2.11, O 2.19, H 2.22, O 2.27, O 2.31", "guest's_Bader_charge_e": 1.78, "cell's_moment_μB": 0, "film's_strain_energy_eV": 2.3, "atoms_within_3.6_Å_of_the_guest_xyz": "O -1.73 0.82 0.66; O -0.76 -1.07 -1.65; O 0.01 -1.73 1.34; H 1.65 1.33 -0.65; O 1.45 -1.62 -0.65; O 0.25 1.04 2.04; H 0.61 0.93 -2.12; C 1.04 1.71 -1.49; H 0.30 2.43 -1.15; Si -1.38 0.88 2.31; Si 1.46 -2.34 0.84; Si 0.57 -2.03 -2.02; Si -2.40 -1.38 -1.92; Si -3.29 0.82 0.00; O -3.13 -0.04 -1.36; O -1.65 -0.58 2.95; Si -1.21 -2.08 2.46; O 2.63 -1.66 1.69; O 2.79 0.96 1.98"}, "highest_top": {"distance_from_the_lowest_site_Å": 5.8, "film's_bonds_changed_since_then": "none", "neighbours_Å": "O 1.97, O 1.99, H 2.12, H 2.13", "guest's_Bader_charge_e": 1.79, "cell's_moment_μB": 0, "lowest_empty_level": {"over_the_film's_valence_edge_eV": 2.29, "share_on_the_guest": 0.45}, "film's_strain_energy_eV": 1.81, "atoms_within_3.6_Å_of_the_guest_xyz": "O 1.76 -0.26 0.85; O 1.08 1.55 -0.60; H -1.95 0.13 0.82; H -1.85 0.23 -1.03; C -2.15 0.72 -0.09; Si 2.45 1.16 0.28; O 0.00 -0.69 -2.80; O -0.16 0.83 2.80; Si -1.84 2.61 0.05; Si 0.54 2.68 -1.76; H -3.24 0.60 -0.14; O -0.98 2.84 1.40; Si 2.31 -1.44 1.96; O -0.93 3.06 -1.23"}, "hops": [{"top_eV": 0.8, "neighbours_at_the_top_Å": "O 2.07, O 2.12, H 2.20, O 2.22", "next_site_eV": 0.22, "neighbours_there_Å": "O 2.00, O 2.03, O 2.07, O 2.16", "guest_moves_Å": 2.6, "film's_largest_move_Å": 1.6, "lesser_sites_passed": 3}, {"top_eV": 1.27, "neighbours_at_the_top_Å": "O 2.01, O 2.08, O 2.13, O 2.16, O 2.55, O 2.65", "next_site_eV": 0.16, "neighbours_there_Å": "O 2.06, O 2.08, O 2.13, O 2.14, O 2.18, O 2.33", "guest_moves_Å": 4.4, "film's_largest_move_Å": 1.7, "lesser_sites_passed": 2}, {"top_eV": 1.09, "top_is": "the highest point of a pull or a band, as no saddle converged", "neighbours_at_the_top_Å": "O 2.00, O 2.05, O 2.06, O 2.08, O 2.53", "next_site_eV": 0.25, "neighbours_there_Å": "O 2.06, O 2.10, O 2.13, O 2.14, O 2.19, O 2.35", "guest_moves_Å": 0.1, "film's_largest_move_Å": 1.4, "lesser_sites_passed": 2}, {"top_eV": 1.53, "top_is": "the highest point of a pull or a band, as no saddle converged", "neighbours_at_the_top_Å": "O 2.03, O 2.06, O 2.17, O 2.18, O 2.19, O 2.31", "next_site_eV": 0.72, "neighbours_there_Å": "O 1.99, O 2.03, O 2.06, O 2.13, H 2.22", "guest_moves_Å": 3.1, "film's_largest_move_Å": 1.6}, {"top_eV": 1.64, "neighbours_at_the_top_Å": "O 1.97, O 1.99, H 2.12, H 2.13", "next_site_eV": 0.48, "neighbours_there_Å": "O 2.07, O 2.11, O 2.17, O 2.18, O 2.19", "guest_moves_Å": 3.3, "film's_largest_move_Å": 1.7, "lesser_sites_passed": 2}, {"top_eV": 1.15, "neighbours_at_the_top_Å": "O 2.00, O 2.06, O 2.10, O 2.16, H 2.18, H 2.24", "next_site_eV": 1.11, "neighbours_there_Å": "O 2.00, O 2.09, O 2.18, H 2.21, H 2.22, O 2.26, O 2.41", "guest_moves_Å": 3.4, "film's_largest_move_Å": 2.7, "lesser_sites_passed": 4}], "film's_bonds_changed_at_the_end": "none", "lasting_change_in_the_film_eV": -0.04}}, "cell 2": {"search": "5 paths that a learned potential proposed, 204 pulls and 9 bands met 105 sites and 25 converged saddles, in 10,421 force calls, of which the last 3,858 gained little or nothing.", "barrier_eV": {"r²SCAN": 1.5, "r²SCAN+rVV10": 1.47, "PBEsol": 1.49, "HSE06": 1.56, "DD-PBE0": 1.63}, "r²SCAN": {"lowest_site": {"film's_bonds_changed": "none", "neighbours_Å": "O 2.05, O 2.09, O 2.11, O 2.15, O 2.19, O 2.23", "guest's_Bader_charge_e": 1.77, "cell's_moment_μB": 0, "film's_strain_energy_eV": 2.32}, "highest_top": {"distance_from_the_lowest_site_Å": 3.1, "film's_bonds_changed_since_then": "none", "neighbours_Å": "O 1.98, O 2.04, O 2.16, H 2.19", "guest's_Bader_charge_e": 1.79, "cell's_moment_μB": 0, "lowest_empty_level": {"over_the_film's_valence_edge_eV": 3.2, "share_on_the_guest": 0.34}, "film's_strain_energy_eV": 2.17, "atoms_within_3.6_Å_of_the_guest_xyz": "O -0.66 -1.49 -1.12; O 2.01 0.09 -0.34; O 1.02 -0.44 1.86; H -2.02 0.60 0.58; C -2.10 -0.44 0.96; H -1.45 -0.61 1.82; Si 2.28 0.49 1.28; Si -2.14 -1.77 -0.35; H 0.94 2.53 1.01; O -0.96 2.67 -0.78; O 1.51 -1.29 -2.46; Si 2.75 -0.90 -1.49; Si 0.17 -2.19 -2.41; C 1.87 2.25 1.50; H -3.11 -0.41 1.39; Si 1.04 -1.80 2.89"}, "hops": [{"top_eV": 0.31, "neighbours_at_the_top_Å": "O 2.07, O 2.12, O 2.15, O 2.24, O 2.28, O 2.36", "next_site_eV": 0.12, "neighbours_there_Å": "O 2.11, O 2.13, O 2.17, O 2.19, O 2.20, O 2.29", "guest_moves_Å": 0.3, "film's_largest_move_Å": 2.1}, {"top_eV": 1.5, "neighbours_at_the_top_Å": "O 1.98, O 2.04, O 2.16, H 2.19", "next_site_eV": 0.66, "neighbours_there_Å": "O 2.01, O 2.04, O 2.04, O 2.15", "guest_moves_Å": 3.9, "film's_largest_move_Å": 2.2, "lesser_sites_passed": 3}, {"top_eV": 1.17, "neighbours_at_the_top_Å": "O 2.01, O 2.03, O 2.07, H 2.28", "next_site_eV": 0.99, "neighbours_there_Å": "O 2.07, O 2.11, O 2.14, O 2.18, H 2.28", "guest_moves_Å": 2.1, "film's_largest_move_Å": 0.7, "lesser_sites_passed": 1}, {"top_eV": 1.36, "neighbours_at_the_top_Å": "O 2.00, O 2.05, O 2.19", "next_site_eV": 0.9, "neighbours_there_Å": "O 2.08, O 2.09, O 2.14, O 2.23, O 2.23", "guest_moves_Å": 3.3, "film's_largest_move_Å": 2.5, "lesser_sites_passed": 2}, {"top_eV": 1.38, "neighbours_at_the_top_Å": "O 2.02, O 2.06, O 2.11, O 2.14", "next_site_eV": 1.02, "neighbours_there_Å": "O 2.01, O 2.02, O 2.06, O 2.11, O 2.18", "guest_moves_Å": 2.0, "film's_largest_move_Å": 2.6, "lesser_sites_passed": 3}, {"top_eV": 1.25, "top_is": "a site with next to no barrier beside it", "neighbours_at_the_top_Å": "O 2.00, O 2.02, H 2.10, O 2.10, O 2.12, H 2.16", "next_site_eV": 1.2, "neighbours_there_Å": "O 2.01, O 2.08, O 2.09, H 2.13, O 2.22, H 2.22, O 2.28", "guest_moves_Å": 0.6, "film's_largest_move_Å": 2.8, "lesser_sites_passed": 1}], "film's_bonds_changed_at_the_end": "none", "lasting_change_in_the_film_eV": 0.07}}, "cell 3": {"search": "134 pulls and 2 bands met 88 sites and 10 converged saddles, in 6,581 force calls, of which the last 4,215 gained little or nothing.", "barrier_eV": {"r²SCAN+rVV10": 2.6, "PBEsol": 2.55, "HSE06": 2.55, "DD-PBE0": 2.6}, "r²SCAN": {"lowest_site": {"film's_bonds_changed": "none", "neighbours_Å": "O 2.03, O 2.10, O 2.11, O 2.14, O 2.17", "guest's_Bader_charge_e": 1.78, "cell's_moment_μB": 0, "film's_strain_energy_eV": 2.44}, "highest_top": {"distance_from_the_lowest_site_Å": 8.7, "film's_bonds_changed_since_then": "none", "neighbours_Å": "O 1.97, H 2.06, H 2.07, H 2.20, O 2.66", "guest's_Bader_charge_e": 1.77, "cell's_moment_μB": 0, "lowest_empty_level": {"over_the_film's_valence_edge_eV": 2.19, "share_on_the_guest": 0.32}, "film's_strain_energy_eV": 1.95, "atoms_within_3.6_Å_of_the_guest_xyz": "O -1.36 1.35 0.46; H 1.44 -1.27 -0.73; H 1.97 0.53 -0.34; H -0.43 -1.58 1.47; C -1.48 -1.27 1.30; C 2.14 -0.42 -0.89; H -1.85 -1.62 0.32; O -1.78 0.55 -1.90; Si -2.01 0.48 1.77; O 1.19 0.08 2.54; H 2.20 -0.22 -1.96; Si -2.13 1.86 -0.94; O -1.20 1.02 3.03; H -1.99 -1.93 2.02"}, "hops": [{"top_eV": 2.01, "top_is": "the highest point of a pull or a band, as no saddle converged", "neighbours_at_the_top_Å": "O 1.98, O 2.01, H 2.18, C 2.23, O 2.55", "next_site_eV": 1.69, "neighbours_there_Å": "O 2.03, O 2.04, H 2.14, O 2.17, H 2.20, H 2.27", "guest_moves_Å": 4.7, "film's_largest_move_Å": 1.6, "lesser_sites_passed": 3}, {"top_eV": 2.36, "neighbours_at_the_top_Å": "O 1.97, H 2.12, H 2.15, H 2.16, H 2.20, O 2.36", "next_site_eV": 2.03, "neighbours_there_Å": "O 2.02, O 2.04, H 2.23, H 2.23, H 2.28", "guest_moves_Å": 4.1, "film's_largest_move_Å": 1.0, "lesser_sites_passed": 5}, {"neighbours_at_the_top_Å": "O 1.97, H 2.06, H 2.07, H 2.20, O 2.66", "next_site_eV": 1.26, "neighbours_there_Å": "O 2.09, O 2.10, O 2.12, O 2.13", "guest_moves_Å": 2.4, "film's_largest_move_Å": 2.0, "lesser_sites_passed": 3}, {"top_eV": 2.07, "neighbours_at_the_top_Å": "O 1.96, O 1.98, O 2.07", "next_site_eV": 1.85, "neighbours_there_Å": "O 2.03, O 2.15, O 2.20, O 2.24, O 2.26, Si 2.52", "guest_moves_Å": 2.7, "film's_largest_move_Å": 1.9, "lesser_sites_passed": 1}], "film's_bonds_changed_at_the_end": "none", "lasting_change_in_the_film_eV": 0.0}}}, "run_times": ["further relaxations at one charge, in r²SCAN at the searches' cutoff, in our DFT code, 3 runs (145 atoms): 1,002 to 1,153 s each on 8 vCPUs (AMD EPYC).", "a stretch of the search for hops, in r²SCAN at the searches' cutoff, in our DFT code, 8 runs (145 atoms): 6 to 7,804 s each on 16 vCPUs (AMD EPYC, Intel Xeon).", "searches for saddles and their ends with a learned potential, and not DFT, 4 runs (145 atoms): 103 to 269 s each on one shared H100.", "saddles from proposed paths, in r²SCAN at the searches' cutoff, in our DFT code, 2 runs (145 atoms): 2,762 to 11,108 s each on 8 vCPUs (AMD EPYC 9755, Intel Xeon).", "single points in r²SCAN, with the search for lower states, in our DFT code, 11 runs (144 to 145 atoms): 85 to 933 s each on 8 vCPUs (AMD EPYC, Intel Xeon).", "single points in r²SCAN, then r²SCAN+rVV10, then PBEsol, with the search for lower states, in our DFT code, 8 runs (145 atoms): 64 to 219 s each on 8 vCPUs (AMD EPYC, AMD EPYC 9755, Intel Xeon).", "single points in HSE06, then DD-PBE0, with the search for lower states, in our DFT code, 8 runs (145 atoms): 16 to 21 s each on one H100.", "relaxations of the film with the guest taken out, in r²SCAN at the searches' cutoff, in our DFT code, 3 runs (144 atoms): 316 to 501 s each on 4 vCPUs (AMD EPYC, Intel Xeon).", "bands that could complete a lower chain, in r²SCAN at the searches' cutoff, in our DFT code (145 atoms): 27 s on one H100."]}